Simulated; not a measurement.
{"formula": "BeP2O6", "space_group": "P2_1/c", "property": "phonon spectrum", "method": {"name": "harmonic phonons by finite displacements in r²SCAN", "program": "The DFT code for the forces and phonopy 4.13 for the interpolation, with our own scripts for the force constants and sums", "known_error": "In our tests of r²SCAN on insulators without moments, the highest optical frequency at Γ, without any longitudinal shift, was typically 1.3% from the measured one (91 crystals) and the entropy at 298 K 1.2% (62), with nine in ten within about 6 and 4%, but one soft polar mode was 30% too low."}, "notes": ["The force constants are from frozen waves at 8 distinct wavevectors, on a superlattice that is at least 9 Å across.", "The LO–TO splitting is from Born charges and ε∞ found by perturbation theory with r²SCAN.", "The optical frequencies at Γ are without the shift of the longitudinal modes.", "On a superlattice under 10 Å across the displacements may be off by 5% or more, since it has few of the long waves on which they rest.", "The sums over the modes are given whether or not the crystal survives to each temperature, and leave out anharmonicity and thermal expansion.", "An instability between the calculated wavevectors could be missed, as could a weak one to a uniform strain.", "The Debye temperature is that of a Debye spectrum with the same mean frequency, and can lie far from the usual one, which rests on the sound waves.", "The dispersion's lines are in the reciprocal axes of the conventional cell, and run from Γ up to the wave that doubles the primitive cell. A point with * is interpolated, which is least sure for the lowest branches, and can make a real mode imaginary. At ζ = 0 the longitudinal modes have their shift for that direction. On a superlattice under 10 Å across, a low mode with * can be off by half or more, as one was in our test of HfVGe. Only the lowest and the highest modes are listed, and … stands for the rest.", "Wavevectors q are in the reciprocal axes of the conventional cell.", "The remaining notes are on the crystal's structure and ground state.", "The gap in r²SCAN is typically 20 to 30% too narrow, by our tests."], "structure": {"cell": {"a": 4.858, "b": 12.877, "c": 7.263, "beta": 113.15}, "sites": [["Be", "4e", 0.1371, 0.0668, 0.2629], ["P", "4e", 0.467, 0.65, 0.4198], ["P", "4e", 0.4798, 0.6314, 0.8301], ["O", "4e", 0.2238, 0.5717, 0.3399], ["O", "4e", 0.2396, 0.5522, 0.7671], ["O", "4e", 0.2447, 0.1139, 0.4871], ["O", "4e", 0.2687, 0.1381, 0.1325], ["O", "4e", 0.3229, 0.7377, 0.8508], ["O", "4e", 0.4095, 0.1564, 0.8435]], "relaxed_in": "r²SCAN", "starting_structure": "a measured one from the Crystallography Open Database"}, "values": {"has_imaginary_modes": false, "highest_frequency_cm-1": 1402, "optical_frequencies_at_gamma_cm-1": [58, 73, 96, 98, 99, 100, 110, 123, 126, 128, 134, 137, 146, 161, 162, 173, 202, 206, 213, 238, 240, 259, 271, 289, 301, 304, 310, 317, 328, 330, 338, 342, 343, 359, 363, 372, 388, 408, 423, 434, 440, 445, 448, 450, 454, 458, 471, 472, 482, 484, 489, 489, 504, 507, 510, 524, 524, 543, 566, 573, 580, 661, 670, 672, 689, 692, 699, 708, 740, 745, 748, 752, 765, 769, 772, 780, 782, 785, 790, 806, 821, 918, 920, 1012, 1065, 1066, 1085, 1090, 1090, 1128, 1135, 1176, 1177, 1190, 1239, 1243, 1248, 1259, 1263, 1263, 1268, 1280, 1282, 1325, 1335], "highest_longitudinal_frequency_at_gamma_cm-1": 1402, "frequencies_at_zone_boundary_cm-1": {"q = (0, 1/2, 0)": [43, 43, 47, 47, 89, 89, 93, 93, 105, 105, 117, 117, 139, 139, 141, 141, 153, 153, 195, 195, 202, 202, 231, 231, 263, 263, 297, 297, 311, 311, 320, 320, 340, 340, 351, 351, 358, 358, 376, 376, 411, 411, 438, 438, 446, 446, 453, 453, 467, 467, 476, 476, 488, 488, 503, 503, 520, 520, 527, 527, 566, 566, 576, 576, 666, 666, 679, 679, 704, 704, 725, 725, 748, 748, 760, 760, 770, 770, 783, 783, 800, 800, 820, 820, 919, 919, 1066, 1066, 1083, 1083, 1092, 1092, 1132, 1132, 1177, 1177, 1241, 1241, 1248, 1248, 1260, 1260, 1271, 1271, 1281, 1281, 1336, 1336], "q = (1/2, 1/2, 0)": [61, 61, 81, 81, 108, 108, 113, 113, 133, 133, 156, 156, 159, 159, 180, 180, 189, 189, 201, 201, 236, 236, 250, 250, 271, 271, 287, 287, 310, 310, 313, 313, 322, 322, 338, 338, 361, 361, 373, 373, 400, 400, 421, 421, 444, 444, 451, 451, 468, 468, 476, 476, 482, 482, 487, 487, 505, 505, 520, 520, 562, 562, 607, 607, 622, 622, 664, 664, 692, 692, 709, 709, 744, 744, 761, 761, 768, 768, 805, 805, 830, 830, 839, 839, 919, 919, 1015, 1015, 1069, 1069, 1094, 1094, 1134, 1134, 1174, 1174, 1183, 1183, 1220, 1220, 1266, 1266, 1279, 1279, 1320, 1320, 1389, 1389], "q = (1/2, 1/2, 1/2)": [62, 62, 84, 84, 103, 103, 112, 112, 129, 129, 150, 150, 180, 180, 186, 186, 195, 195, 231, 231, 231, 231, 238, 238, 260, 260, 271, 271, 306, 306, 317, 317, 333, 333, 356, 356, 366, 366, 380, 380, 398, 398, 399, 399, 438, 438, 444, 444, 468, 468, 474, 474, 489, 489, 498, 498, 513, 513, 514, 514, 551, 551, 583, 583, 643, 643, 651, 651, 698, 698, 738, 738, 747, 747, 752, 752, 777, 777, 803, 803, 816, 816, 820, 820, 960, 960, 972, 972, 1085, 1085, 1099, 1099, 1147, 1147, 1148, 1148, 1210, 1210, 1212, 1212, 1275, 1275, 1277, 1277, 1341, 1341, 1363, 1363], "q = (1/2, 0, 0)": [68, 71, 78, 98, 99, 106, 111, 112, 129, 137, 142, 153, 153, 162, 163, 187, 190, 200, 212, 222, 228, 236, 244, 250, 256, 276, 287, 289, 301, 314, 314, 316, 326, 326, 335, 337, 355, 365, 365, 387, 394, 410, 412, 426, 434, 444, 446, 460, 468, 474, 475, 479, 481, 481, 485, 490, 504, 512, 514, 516, 563, 569, 591, 604, 618, 644, 661, 665, 677, 703, 708, 709, 741, 746, 762, 764, 771, 773, 788, 812, 817, 828, 842, 853, 920, 920, 993, 1032, 1066, 1072, 1092, 1095, 1129, 1140, 1172, 1175, 1183, 1184, 1216, 1224, 1263, 1269, 1277, 1279, 1318, 1324, 1377, 1399], "q = (1/2, 0, 1/2)": [68, 68, 93, 93, 100, 100, 114, 114, 122, 122, 144, 144, 168, 168, 187, 187, 212, 212, 218, 218, 238, 238, 251, 251, 262, 262, 263, 263, 297, 297, 319, 319, 334, 334, 357, 357, 364, 364, 380, 380, 393, 393, 410, 410, 430, 430, 453, 453, 465, 465, 471, 471, 490, 490, 498, 498, 510, 510, 520, 520, 543, 543, 590, 590, 637, 637, 659, 659, 688, 688, 743, 743, 748, 748, 762, 762, 766, 766, 805, 805, 810, 810, 825, 825, 959, 959, 972, 972, 1083, 1083, 1101, 1101, 1144, 1144, 1150, 1150, 1209, 1209, 1214, 1214, 1272, 1272, 1281, 1281, 1338, 1338, 1364, 1364], "q = (0, 0, 1/2)": [71, 71, 73, 73, 100, 100, 116, 116, 126, 126, 132, 132, 155, 155, 167, 167, 186, 186, 199, 199, 220, 220, 231, 231, 251, 251, 259, 259, 306, 306, 319, 319, 328, 328, 342, 342, 361, 361, 388, 388, 410, 410, 414, 414, 433, 433, 450, 450, 471, 471, 481, 481, 503, 503, 510, 510, 523, 523, 537, 537, 548, 548, 570, 570, 661, 661, 684, 684, 730, 730, 735, 735, 744, 744, 745, 745, 772, 772, 777, 777, 794, 794, 804, 804, 969, 969, 990, 990, 1097, 1097, 1114, 1114, 1152, 1152, 1216, 1216, 1222, 1222, 1225, 1225, 1260, 1260, 1264, 1264, 1276, 1276, 1351, 1351], "q = (0, 1/2, 1/2)": [78, 78, 82, 82, 88, 88, 111, 111, 128, 128, 146, 146, 147, 147, 180, 180, 182, 182, 198, 198, 214, 214, 225, 225, 251, 251, 253, 253, 310, 310, 317, 317, 337, 337, 340, 340, 362, 362, 398, 398, 400, 400, 407, 407, 439, 439, 446, 446, 474, 474, 482, 482, 504, 504, 508, 508, 521, 521, 535, 535, 549, 549, 572, 572, 665, 665, 680, 680, 730, 730, 737, 737, 744, 744, 745, 745, 771, 771, 773, 773, 798, 798, 804, 804, 969, 969, 989, 989, 1098, 1098, 1113, 1113, 1153, 1153, 1217, 1217, 1221, 1221, 1225, 1225, 1261, 1261, 1263, 1263, 1277, 1277, 1350, 1350]}, "dispersion_cm-1": {"(ζ, 0, 0)": {"ζ = 0": [0, 0, 0, 58, 73, 96, 98, 99, 100, 110, 123, 126, 128, 134, 137, 146, 161, "…", 1280, 1282, 1287, 1325, 1402], "ζ = 1/4*": [45, 47, 68, 73, 85, 98, 107, 112, 127, 129, 129, 138, 141, 144, 162, 178, "…", 1281, 1301, 1304, 1359, 1401], "ζ = 1/2": [68, 71, 78, 97, 99, 106, 111, 112, 129, 137, 142, 153, 153, 162, 163, "…", 1279, 1318, 1324, 1377, 1399]}, "(0, ζ, 0)": {"ζ = 0": [0, 0, 0, 58, 73, 96, 98, 99, 100, 110, 123, 126, 128, 134, 137, 146, 161, "…", 1273, 1280, 1282, 1335, 1336], "ζ = 1/4*": [21, 25, 48, 57, 74, 78, 96, 100, 106, 117, 120, 124, 125, 137, 138, "…", 1273, 1281, 1282, 1335, 1336], "ζ = 1/2": [43, 43, 47, 47, 89, 89, 93, 93, 105, 105, 117, 117, 139, 139, 141, 141, 153, 153, 195, 195, 203, 203, 231, 231, 263, 263, 297, 297, 311, 311, "…", 1248, 1248, 1260, 1260, 1271, 1271, 1281, 1281, 1335, 1335]}, "(0, 0, ζ)": {"ζ = 0": [0, 0, 0, 58, 73, 96, 98, 99, 100, 110, 123, 126, 128, 134, 137, 146, 161, "…", 1268, 1280, 1282, 1325, 1358], "ζ = 1/4*": [45, 46, 73, 85, 88, 90, 99, 110, 116, 122, 123, 124, 128, 141, 146, "…", 1266, 1276, 1279, 1338, 1357], "ζ = 1/2": [71, 71, 73, 73, 100, 100, 116, 116, 126, 126, 132, 132, 155, 155, 167, 167, 186, 186, 199, 199, 220, 220, 231, 231, 251, 251, 259, 259, 306, 306, "…", 1225, 1225, 1260, 1260, 1264, 1264, 1276, 1276, 1351, 1351]}}, "density_of_states": {"bin_width_cm-1": 100, "percent_of_modes": [5, 12, 9, 11, 13, 8, 5, 10, 4, 3, 4, 5, 8, 3, 0]}, "mean_frequency_cm-1": 588, "mean_frequency_by_element_cm-1": {"Be": 657, "P": 654, "O": 554}, "debye_temperature_of_the_mean_frequency_K": 1127, "widest_gap_cm-1": 65, "branch_groups": [{"branches": 84, "range_cm-1": [0, 853], "kinetic_energy_percent": {"O": 65, "P": 21, "Be": 14}}, {"branches": 8, "range_cm-1": [918, 1117], "kinetic_energy_percent": {"O": 77, "P": 20}}, {"branches": 8, "range_cm-1": [1128, 1252], "kinetic_energy_percent": {"O": 79, "P": 19}}, {"branches": 8, "range_cm-1": [1259, 1402], "kinetic_energy_percent": {"O": 59, "P": 40}}], "zero_point_energy_meV_per_atom": 109.3, "vibrational_free_energy_meV_per_atom": {"50 K": 109, "100 K": 108, "200 K": 102, "298 K": 91, "600 K": 30, "1000 K": -100}, "vibrational_entropy_J_per_K_mol_atoms": {"50 K": 0.8, "100 K": 3.1, "200 K": 8.2, "298 K": 13.1, "600 K": 25.4, "1000 K": 36.6}, "isochoric_heat_capacity_J_per_K_mol_atoms": {"50 K": 1.9, "100 K": 4.9, "200 K": 10.4, "298 K": 14.3, "600 K": 20.5, "1000 K": 23.1}, "isochoric_specific_heat_at_298_K_J_per_g_K": 0.77, "mean_on_site_force_constant_N_per_m": {"Be": 250, "P": 1076, "O": 430}, "rms_displacement_along_one_axis_at_298_K_Å": {"Be": 0.087, "P": 0.078, "O": 0.105}, "rms_displacement_along_one_axis_at_0_K_Å": {"Be": 0.06, "P": 0.041, "O": 0.06}, "rms_displacement_by_axis_at_298_K_Å": {"Be": {"a": 0.088, "b": 0.089, "c": 0.087}, "P": {"a": 0.086, "b": 0.075, "c": 0.073}, "O": {"a": 0.106, "b": 0.103, "c": 0.106}}}, "ground_state": {"method": "r²SCAN", "program": "dft", "energy_above_hull_meV_per_atom": 0, "magnetic_order": "none"}, "notes_on_the_results": {"notes": ["The zone's boundary is listed only where a wave doubles the cell. The softest mode there has 60% of its kinetic energy on O and 35% on P, and moves the atoms mostly along a. O moves furthest."]}, "run_times": {"this_property": ["r²SCAN single point, 247 runs: from 8 s (36 atoms, 48 k-points) to 53 s (72 atoms, 24 k-points) on 16 vCPUs, summing to 1.8 h.", "r²SCAN DFPT permittivity and Born charges with their ground state (36 atoms, 24 k-points, further k-points of its own for the field's response): 39 s on 16 vCPUs (Intel Xeon).", "phonopy, phonon spectrum and thermal properties from given force constants (36 atoms): 16 s on 4 vCPUs (AMD EPYC).", "phonopy, phonon density of states from given force constants (36 atoms): 5 s on 4 vCPUs (AMD EPYC).", "phonopy, phonon dispersion from given force constants (36 atoms): 2 s on 4 vCPUs (AMD EPYC).", "Together these used 30 vCPU-hours."]}}